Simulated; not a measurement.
{"defect": "a dangling bond on Si, backed by three Si", "passivant": "CH₃", "place": "0.6 Å into the Si from interface 1, the upper (001) face of Si under HfO₂", "stack": "HfO₂ on Si(001)", "series": ["one dangling bond's passivants (at H111, a dangling bond on Si, backed by three Si) in a stack of HfO₂ on Si(001), by the passivant", "CH₃ on the dangling bonds in a stack of HfO₂ on Si(001)"], "model": "The clean cell has 237 atoms and is 10.9 × 10.9 Å in the plane. It repeats 17 Å of Si and 14 Å of amorphous HfO₂, with no vacuum. The cell is a periodic stack of 17 Å of Si(001), at its own r²SCAN lattice in the plane, and 14 Å of amorphous HfO₂, of about 10.0 g/cm³. The channel's two faces have 24 Si–O and 4 Si–H bonds, and 2 Si–Si between their own atoms. The film has just enough oxygen to close every shell. The learned potentials NEP89 and PET-MAD melted the film and cooled it over about 160 ps, with restraints that kept the faces' chosen bonds, the layers and a small dipole, and kept it from crystallising. It was chosen from several such quenches for a clean gap and a weak field in the channel, in r²SCAN. r²SCAN made and undid 24 defects in it, to let it settle, and relaxed its atoms and its period. A real interface has many local structures, and this is only one model.", "method": "Plane-wave PAW DFT in our DFT code, with waves that fade out about a cutoff of 510 eV and end at 561, the one k-point (¼, ¼, ¼) and 0.01 eV of Gaussian smearing. The meta-GGA r²SCAN and the screened hybrid HSE06 each relaxed all the atoms, at a fixed lattice. The learned potential PET-MAD, which knows no charge, relaxed 12 starts of the bare defect and 70 with the passivant, and proposed their forms. Rough neutral single points, and then the relaxed states' orbitals, suggested which charges could be stable with the Fermi level between about -1.6 and 2.7 eV on HSE06's scale below. No charge past ±4 was tried, nor past ±2 in a cell that differs from the clean one only by an O atom or an added H. r²SCAN relaxed the likeliest forms, and any that were built by rule, with the charge +1, 0 or −1 when bare and 0 with the passivant. In each charge that the passivated one held, it also relaxed any new form among the lowest two that another learned potential found from those forms and 32 or more distortions. For the passivated defect that search had two rounds, whose starts and forms are counted together, repeats included. The second had more and other distortions, and handed up to twice as many forms to r²SCAN. HSE06 relaxed the lowest of them, and further starts. Each charge's lowest state was then solved again with a free spin and a search for lower electronic states. A charge counts only if it stays at the defect, and its periodic images are removed by this study's own solution of Komsa and Pasquarello's model for layered dielectrics. The single points are only of the charges that HSE06 holds. So small a cell can't show a shallow level. A layer's band edges are calculated apart, in the same functional on a k-mesh, and lined up by the potential at its inner atoms. They are the bulk material's, and lack a thin layer's confinement, though a monolayer's are those of the lone sheet. A crystal's have r²SCAN's shift from spin–orbit coupling, which nothing else has, and a glass's lie in the tails of its bands. No energy has vibrations or temperature.", "known_errors": "Against 10 measured activation energies of H₂'s reaction with dangling bonds and of the H's loss, with zero-point terms, HSE06 was 0.35 eV off on average (16% of their size). That missed our marks, but beat predicting no change between like cases. The others' mean misses were: HISS 0.36 eV (17%), r²SCAN 0.39 eV (18%). At the Si and Ge of a channel, its barriers counted from H₂ in the gas were on average 0.33 eV too low (21%), and its energies to free an H atom 0.48 eV too high (18%). Some of the measured barriers count from H₂ dissolved in the oxide, which could move that first error by 0.1 eV (6%) either way. Those are all in Si, SiGe, SiC or SiO₂, and no other material's, passivant's or step's energy was checked. r²SCAN's anharmonic X–H stretches were on average 2.6% from 12 measured ones, some of them on free surfaces. That failed our check, as it did no better between like cases than predicting no change. Against 10 measured levels of dangling bonds at Si and SiC under SiO₂, HSE06 was 0.58 eV off on average (28% of the gap). That failed our check, as it did no better between like cases than predicting no change. On Si its +1/0 levels were on average 0.31 eV too low (28%), and its 0/−1 levels 0.13 eV too high (12%). On SiC those of a C adatom over a second-layer C, which may not be the measured centre, were 2.01 eV too high (62%). Against 46 measured levels of main-group defects in bulk crystals, placed in the middle of such stacks' channels, HSE06 gave a value for 43, and was 0.13 eV off on average (7% of the gap). That missed our marks, but beat predicting no change between like cases. Against 24 measured levels of transition metals placed likewise, HSE06 was 0.18 eV off on average (13% of the gap). That passed our check. Against 9 measured levels in insulators, which are less surely assigned, HSE06 gave a value for 7, and was 0.54 eV off on average (8% of the insulator's calculated gap), mostly too low. That missed our marks, but beat predicting no change between like cases. Against 36 measured valence offsets at insulators, HSE06 was 0.73 eV off on average (36% of their size), mostly too low. That missed our marks, but beat predicting no change between like cases. HSE06's isotropic hyperfine couplings were a median of 22% from 9 measured ones. That missed our marks, but beat predicting no change between like cases. This stack's HSE06 barrier for holes from Si into amorphous HfO₂, as a mean over its interfaces, is 0.20 eV (8%) under the median of 6 laboratories' measurements, which span 0.6 eV. This stack's HSE06 barrier for electrons from the valence edge of Si into amorphous HfO₂, as a mean over its interfaces, is 0.07 eV (2%) under one laboratory's measurement. A 4×4 k-mesh moved r²SCAN's formation energies of seven defects by up to 0.03 eV (about 1%) in a stack on Si that is 12 Å wide, and a Si vacancy's by 0.18 eV (about 5%) in one of 11 Å. The search for forms had one round unless the method says two, and it can miss a lower one, above all in a glass. After one round, a harder search put some charge over 0.1 eV lower in r²SCAN in 18 of 70 random defects, by 0.55 eV on average (19% of those formation energies) and up to 1.3. After two, a third round did so in 8 of 50 others, by 0.47 eV on average (23% of those formation energies) and up to 1.0. A state with fewer than two unpaired electrons had our DFT code's light search for lower electronic states, and its standard one lowered none of 180 such states. In 139 defects, VASP's r²SCAN levels on the same structures differed by 0.02 eV on average (0.8% of the first layer's HSE06 gap). In 73 cases drawn at random, a wider search from another seed found a passivated form over 0.1 eV lower in r²SCAN for 21, by up to 3.44 eV (74% of its binding energy). In 69 cases, VASP's r²SCAN binding energy on the same structures differed by 0.03 eV on average (0.5%).", "notes": ["The stack was built round an H atom at this site, so a larger passivant may have less room than one that was there as the insulator grew.", "In each charge the search preferred forms in which the passivant stays as a cap on that atom. One with other bonds can be lower.", "Bare: In r²SCAN charge +1 lies 0.39 eV lower, by its relaxation alone, once the defect has moved to a site nearby, which isn't counted here.", "With the passivant: No other charge was run, as no form had an orbital at the defect that could take one in that range. This cell can't show a shallow level.", "With the passivant: The defect may have further levels in its own layer's wider gap, since a charge whose orbital lies in the bands of Si can't be kept on it here.", "With the passivant: In charge 0 it lies 1.0 Å into the amorphous HfO₂ from interface 1, the upper (001) face of Si under HfO₂."], "conventions": "Edges, levels and orbitals count from each functional's own valence edge of Si, where that layer comes nearest to the bare defect. A built-in field makes that edge vary with depth, which moves any energy that changes the charge. A binding energy is what it takes to remove the passivant, and a reaction energy is negative where passivation gives energy off. A solid element has its r²SCAN structure, a dense k-mesh, and no spin unless it's Cr, Mn, Fe, Co or Ni. An energy at an edge or at mid-gap has the Fermi level there in Si, and each defect in its lowest held charge. Atoms keep their numbers in the clean stack, added ones follow those, and z runs across the layers. Each near atom is at its periodic image nearest the defect, so a bond may cross the cell's edge. An IAO charge is an atom's charge in our DFT code's intrinsic atomic orbitals.", "band_edges_eV": {"HSE06": {"Si": {"valence": 0.0, "conduction": 1.13}, "amorphous HfO₂": {"valence": -2.18, "conduction": 3.38}}, "HISS": {"Si": {"valence": 0.0, "conduction": 1.41}, "amorphous HfO₂": {"valence": -2.5, "conduction": 3.86}}, "TASK": {"Si": {"valence": 0.0, "conduction": 1.0}, "amorphous HfO₂": {"valence": -1.91, "conduction": 3.41}}, "r²SCAN": {"Si": {"valence": 0.0, "conduction": 0.76}, "amorphous HfO₂": {"valence": -1.67, "conduction": 2.78}}, "G₀W₀ from HSE06, in the bulk crystal, on HSE06's scale, with no like correction to the defect's levels": {"known_error": "G₀W₀'s edges aren't shown to be better than the hybrids'. It has no vertex terms or vibrations, its gap of Si is 1.41 eV, or 26% over the 1.12 measured at room temperature, and a start from r²SCAN made seven crystals' gaps 6 to 15% narrower.", "Si": {"valence": -0.55, "conduction": 0.86}}}, "binding_energy_eV": {"against a free CH₃ radical": {"with both in charge 0": {"HSE06": 2.04, "HISS": 2.08, "r²SCAN": 2.04}, "at the valence edge": {"HSE06": 1.98, "HISS": 1.91, "r²SCAN": 2.04}, "at mid-gap": {"HSE06": 2.04, "HISS": 2.08, "r²SCAN": 2.04}, "at the conduction edge": {"HSE06": 1.76, "HISS": 1.86, "r²SCAN": 1.91}}}, "reaction_energy_at_mid-gap_eV": {"exchanging atoms with graphite and H₂ molecules": {"HSE06": -0.93, "HISS": -1.09, "r²SCAN": -0.94}, "from CH₄, giving off 1/2 H₂": {"HSE06": 0.44, "HISS": 0.36, "r²SCAN": 0.3}}, "effect on the gap of Si": {"bare, it has a deep level in the gap; with the passivant, it is neutral across the gap": ["HSE06", "HISS", "r²SCAN"]}, "lowest_held_charges_as_the_Fermi_level_rises_through_that_gap": {"bare": {"HSE06": ["+1", "0", "−1"], "HISS": ["+1", "0", "−1"], "TASK": ["0", "−1"], "r²SCAN": ["0", "−1"]}, "passivated": {"HSE06": ["0"], "HISS": ["0"], "r²SCAN": ["0"]}}, "charge_transition_levels_eV": {"bare": {"+1/0": {"HSE06": 0.05, "HISS": 0.17, "TASK": -0.21, "r²SCAN": -0.2}, "0/−1": {"HSE06": 0.85, "HISS": 1.19, "TASK": 0.73, "r²SCAN": 0.62}}, "passivated": "No deep level was found."}, "agreement_of_the_functionals": {"spread_of_the_binding_energy_at_mid-gap": "0.04 eV, or 2% of HSE06's binding energy", "all_give_the_reaction_with_the_elements_one_sign": true, "all_give_one_effect_on_the_gap": true}, "bare_at_mid-gap_in_HSE06": [{"charge": "0", "net_spin_moment_mu_B": 1, "atoms": [{"atom": "Si100", "bonds_angstrom": {"Si91": 2.335, "Si92": 2.346, "Si99": 2.398}, "bond_angles_degrees": [109.0, 109.1, 112.7], "iao_charge": -0.06, "iao_charge_in_the_clean_stack": 0.05}], "largest_move_of_a_host_atom_angstrom": {"within 5 Å": 0.07, "beyond": 0.04}, "hirshfeld_spins": {"Si100": 0.55}, "hyperfine_couplings_MHz": [{"atom": "Si100", "isotope": "Si-29", "isotropic": -261.6, "principal_values": [-398.8, -193.5, -192.5]}, {"atom": "Si83", "isotope": "Si-29", "isotropic": -50.0, "principal_values": [-55.9, -47.8, -46.2]}, {"atom": "Si84", "isotope": "Si-29", "isotropic": -47.3, "principal_values": [-51.9, -46.0, -44.1]}, {"atom": "Si99", "isotope": "Si-29", "isotropic": -8.1, "principal_values": [-16.4, -4.9, -3.0]}], "localised_orbitals": [{"eV": -0.22, "spin": "up", "filling": 1.0, "share_on_the_near_atoms": 0.42, "largest_shares": {"Si100": 0.2, "Si83": 0.03}}, {"eV": 1.2, "spin": "down", "filling": 0.0, "share_on_the_near_atoms": 0.69, "largest_shares": {"Si100": 0.35, "Si99": 0.05}}], "included_correction_for_periodic_images_eV": 0.0}], "passivated_in_HSE06": [{"charge": "0", "net_spin_moment_mu_B": 0, "atoms": [{"atom": "C238", "bonds_angstrom": {"H240": 1.07, "H241": 1.09, "H239": 1.09, "Si100": 1.867}, "bond_angles_degrees": [106.3, 106.8, 107.2, 108.5, 111.7, 115.8], "iao_charge": -0.73}, {"atom": "H239", "bonds_angstrom": {"C238": 1.09}, "iao_charge": 0.18}, {"atom": "H240", "bonds_angstrom": {"C238": 1.07}, "iao_charge": 0.17}, {"atom": "H241", "bonds_angstrom": {"C238": 1.09}, "iao_charge": 0.16}, {"atom": "Si100", "bonds_angstrom": {"C238": 1.867, "Si91": 2.357, "Si92": 2.377, "Si99": 2.395}, "bond_angles_degrees": [87.0, 109.4, 109.6, 110.9, 112.1, 125.7], "iao_charge": 0.24, "iao_charge_in_the_clean_stack": 0.05}], "new_bonds_angstrom": {"Si100–C238": 1.87, "C238–H239": 1.09, "C238–H240": 1.07, "C238–H241": 1.09}, "largest_move_of_a_host_atom_angstrom": {"within 5 Å": 0.31, "beyond": 0.1}, "included_correction_for_periodic_images_eV": 0.0, "near_atoms_angstrom": {"C238": [0.0, 0.03, 0.15], "H239": [-1.09, 0.07, 0.24], "H241": [0.33, -0.89, 0.65], "H240": [0.39, 0.9, 0.64], "Si100": [0.37, -0.12, -1.67], "Si99": [-1.24, -1.88, -1.73], "O110": [-1.65, -2.34, -0.23], "O192": [2.52, 0.42, 1.34], "O164": [0.27, 2.83, 1.33], "O157": [-2.23, 1.25, 2.09], "O210": [0.1, 0.16, 3.35], "Si91": [-0.36, 1.79, -2.84], "Hf182": [1.93, -0.85, 2.9], "Si92": [2.42, -0.88, -2.62], "Hf224": [2.29, 2.53, 1.49], "O144": [1.05, -2.91, 2.22], "O106": [-3.16, 1.9, -1.06], "Hf146": [-2.23, -2.67, 1.65], "Hf168": [-0.57, 2.1, 3.25], "O149": [-1.11, -2.21, 3.24], "Hf236": [-3.12, 2.72, 1.07], "O195": [-3.74, -1.36, 1.6], "O150": [1.53, 2.59, 3.4], "Si83": [-1.68, 0.57, -4.34], "Si84": [1.18, -2.18, -4.2]}}], "hydrogen's_vibrations_in_r²SCAN": {"charge": "0", "stretches_with_only_that_bond's_atoms_moving_per_cm": [{"bond": "C238–H241", "length_angstrom": 1.092, "with_H": {"harmonic": 3056, "anharmonic_fundamental": 2930}, "with_D": {"harmonic": 2243, "anharmonic_fundamental": 2175}}]}, "run_times": ["r²SCAN relaxation in our DFT code, 11 runs (236 to 237 atoms): 114 to 410 s each on 16 vCPUs (AMD EPYC).", "search of the defect's forms with the learned potential PET-MAD, 3 runs (236 to 240 atoms): 147 to 491 s each on 16 vCPUs (AMD EPYC).", "r²SCAN single point with a search for lower states in our DFT code, 4 runs (236 to 237 atoms): 243 to 712 s each on 16 vCPUs (AMD EPYC).", "r²SCAN rough single points on the proposed forms in our DFT code, 5 runs (236 to 240 atoms): 102 to 258 s each on 16 vCPUs (AMD EPYC, AMD EPYC 9755, Intel Xeon 6975P-C).", "HSE06 relaxation in our DFT code (237 atoms): 712 s on 16 vCPUs (AMD EPYC).", "HSE06 single point with a search for lower states in our DFT code (237 atoms): 1,194 s on 32 vCPUs (AMD EPYC).", "HSE06 relaxation in our DFT code, 3 runs (236 atoms): 21 to 43 s each on one H200.", "HSE06 single point with a search for lower states in our DFT code, 3 runs (236 atoms): 56 to 67 s each on one H200.", "HISS single point with a search for lower states in our DFT code, 3 runs (236 atoms): 71 to 94 s each on one H200.", "HISS single point with a search for lower states in our DFT code (237 atoms): 1,365 s on 32 vCPUs (AMD EPYC).", "TASK single point with a search for lower states in our DFT code, 4 runs (236 to 237 atoms): 240 to 471 s each on 16 vCPUs (AMD EPYC).", "r²SCAN relaxation in our DFT code, 7 runs (240 atoms): 14 to 25 s each on one H100.", "relaxations with a learned potential, and not DFT, 2 runs (240 atoms): 7 to 13 s each on one shared H100.", "r²SCAN single point with a search for lower states in our DFT code (240 atoms): 21 s on one H100.", "HSE06 relaxation in our DFT code (240 atoms): 21 s on one H100.", "HSE06 single point with a search for lower states in our DFT code (240 atoms): 61 s on one H100.", "HISS single point with a search for lower states in our DFT code (240 atoms): 98 s on one H100.", "r²SCAN displacements of hydrogen in our DFT code (240 atoms): 569 s on 16 vCPUs (Intel Xeon 6975P-C)."]}